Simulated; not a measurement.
{"formula": "RbK(OH)Br", "space_group": "P2_1/m", "property": "Bader charges", "method": {"name": "r²SCAN+rVV10, with Bader's analysis of the density", "program": "our DFT code", "known_error": "In our tests on over 100 crystals, our DFT code's and VASP's mean charges of an element differed by 0.01 e in the median, and by about 0.3 e at most, in perchlorates, where our DFT code's match a calculation with all the electrons."}, "notes": ["A Bader charge is not an oxidation state: in a salt it's usually smaller, and in an alloy it also counts how the atoms share the space.", "Our own script averages the atoms' charges, and gives any maximum of the density on a bond between two like atoms of a non-metal or metalloid to those atoms.", "The remaining notes are on the crystal's structure and ground state.", "The gap in r²SCAN+rVV10 is typically 20 to 30% too narrow, by our tests."], "structure": {"cell": {"a": 6.77, "b": 4.321, "c": 8.61, "beta": 108.61}, "sites": [["Rb", "2e", 0.2082, 0.25, 0.3859], ["K", "2e", 0.2076, 0.25, 0.9676], ["O", "2e", 0.8126, 0.25, 0.8358], ["H", "2e", 0.6621, 0.25, 0.8003], ["Br", "2e", 0.6723, 0.25, 0.2845]], "relaxed_in": "r²SCAN+rVV10", "starting_structure": "a calculated one from the Open Quantum Materials Database"}, "values": {"mean_charges_e": {"Rb": 0.83, "K": 0.84, "O": -1.34, "H": 0.5, "Br": -0.83}, "mean_basin_volumes_Å3": {"Rb": 28.7, "K": 21.0, "O": 20.7, "H": 3.9, "Br": 44.7}}, "ground_state": {"method": "r²SCAN+rVV10", "program": "our DFT code", "energy_above_hull_meV_per_atom": 15, "magnetic_order": "none"}, "run_times": {"this_property": ["Our DFT code, r²SCAN+rVV10 single point with Bader charges (10 atoms, 144 k-points): 25 s on 4 vCPUs (Intel Xeon)."]}}